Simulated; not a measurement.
{"material": "amorphous Lu₀.₈Hf₀.₂O₁.₆ on Ge", "family": "amorphous insulators on silicon, germanium and other cubic channels", "design": {"channel": "Ge", "host": "Lu", "guest": "Hf", "share": 0.2, "nitrogen": 0}, "what": "one periodic stack of amorphous Lu₀.₈Hf₀.₂O₁.₆ and Ge(001), with two interfaces", "formula": "Hf9Lu36Ge88O88", "method": "A stack is periodic, with two abrupt interfaces on Ge(001), and has no native oxide, interlayer, hydrogen or fixed charge. The insulator has just enough extra anions to take the electrons of the faces' cut bonds. The insulator was melted and quenched between the faces by the learned potential PET-MAD, with every mass set to 25 u, under restraints that keep the channel whole, its back bonds free of anions, the anions apart and the film unpolarised. Then r²SCAN relaxed it for up to about eight steps at one k-point, with the channel's inner planes held, and lined up the two sides by the potentials at their atoms. The insulator's edges are medians over 6 cells of the glass alone, which PET-MAD quenched and r²SCAN relaxed. They are from PBE0 with 1/ε∞ of exact exchange, in one snapshot of PET-MAD's zero-point and 300 K vibrations. The channel's edges are HSE06's at r²SCAN's lattice, with the valence edge raised as spin–orbit coupling raises r²SCAN's. The code is our DFT code, but for the channel's lattice and spin–orbit shift and the glass's ε∞, which are VASP's.", "check_against_measurements": {"summary": "This method failed its check, against internal photoemission from one group on 12 channels and photoemission from seven groups on silicon. Between channels, a change in the insulator's conduction edge over the channel's valence edge was 0.68 eV off (root mean square), where 0.5 was allowed and predicting no change gives 0.70. A change of insulator was 0.69 eV off for electrons, against 0.64, and 0.87 for holes, against 0.92. Without silica, both were about twice as far off as predicting no change. Against internal photoemission, the conduction edges of insulators other than silica lay 0.5 eV too low on silicon, on average, and 0.5 eV too high on germanium. Barriers for holes were 0.7 eV too high on average, and Al₂O₃'s and HfO₂'s on silicon 0.9 to 2.3 eV too high. Nine of the alloy channels weren't compared, SiGe among them. The channel's gap, which the barrier for electrons subtracts, is unchecked, as are the density, the permittivity and the bonds.", "properties": {}}, "caveats": ["The potential feels no long-range field, and it sets where the ions near the interface end up, and so the interface's dipole. Melting eight pairs again in r²SCAN moved their mean barriers by up to 0.7 eV, and the standard errors leave that out.", "A stack has a gap if r²SCAN gives it over 0.3 eV at its one k-point. The others are averaged in, and the mean is unsound if they are the majority.", "By our own rule, a cell is partly crystallised if its cations' strongest Bragg peak is over half a perfect crystal's. Glassy ones have 0.15 to 0.4 of it, and some lie between.", "The hybrid's gaps of these glasses can miss those of real films by about 2 eV either way. Silica's is 9.9 eV against a measured 8.9 (Afanas'ev and Stesmans, 2000)."], "this_stack": {"electron_barrier_ev": 2.159, "hole_barrier_ev": 3.037, "r2scan_gap_at_one_k_point_ev": 0.585}, "mean_of_all_stacks": {"electron_barrier_ev": 2.73, "hole_barrier_ev": 2.466, "percent_with_a_gap": 100.0}, "partly_crystallised": false, "strongest_bragg_peak_of_the_cations": 0.313, "mean_atom_of_the_channel_faces": {"bonds_to_insulator_anions": 2.062, "bonds_to_insulator_cations": 0.0, "bonds_along_the_face": 0.0, "share_with_under_four_bonds": 0.0}, "largest_force_left_ev_angstrom": 0.17, "quench_ps": 13.8, "structure_from_learned_potential": {"lattice_angstrom": [[11.361, 0.0, 0.0], [0.0, 11.361, 0.0], [0.0, 0.0, 30.396]], "sites_fractional": [["Ge", 0.0202, 0.0168, 0.4606], ["Ge", 0.2406, 0.2258, 0.4685], ["Ge", 0.9798, 0.4775, 0.4767], ["Ge", 0.2645, 0.7552, 0.4726], ["Ge", 0.4747, 0.9698, 0.4797], ["Ge", 0.7902, 0.2587, 0.4712], ["Ge", 0.5049, 0.4933, 0.4618], ["Ge", 0.718, 0.7078, 0.4696], ["Ge", 0.1295, 0.3804, 0.4255], ["Ge", 0.3812, 0.11, 0.4244], ["Ge", 0.1333, 0.8676, 0.4218], ["Ge", 0.3746, 0.6254, 0.421], ["Ge", 0.6386, 0.3647, 0.4224], ["Ge", 0.8797, 0.1256, 0.4171], ["Ge", 0.6195, 0.8703, 0.4274], ["Ge", 0.8715, 0.6085, 0.4232], ["Ge", 0.0051, 0.2568, 0.3745], ["Ge", 0.251, 0.9968, 0.3745], ["Ge", 0.9968, 0.7457, 0.3772], ["Ge", 0.25, 0.501, 0.3753], ["Ge", 0.5019, 0.2448, 0.3772], ["Ge", 0.7452, 0.9957, 0.3766], ["Ge", 0.4996, 0.752, 0.3753], ["Ge", 0.7475, 0.4962, 0.3732], ["Ge", 0.125, 0.125, 0.327], ["Ge", 0.375, 0.375, 0.327], ["Ge", 0.125, 0.625, 0.327], ["Ge", 0.375, 0.875, 0.327], ["Ge", 0.625, 0.125, 0.327], ["Ge", 0.875, 0.375, 0.327], ["Ge", 0.625, 0.625, 0.327], ["Ge", 0.875, 0.875, 0.327], ["Ge", 0.0, 0.0, 0.2803], ["Ge", 0.25, 0.25, 0.2803], ["Ge", 0.0, 0.5, 0.2803], ["Ge", 0.25, 0.75, 0.2803], ["Ge", 0.5, 0.0, 0.2803], ["Ge", 0.75, 0.25, 0.2803], ["Ge", 0.5, 0.5, 0.2803], ["Ge", 0.75, 0.75, 0.2803], ["Ge", 0.125, 0.375, 0.2336], ["Ge", 0.375, 0.125, 0.2336], ["Ge", 0.125, 0.875, 0.2336], ["Ge", 0.375, 0.625, 0.2336], ["Ge", 0.625, 0.375, 0.2336], ["Ge", 0.875, 0.125, 0.2336], ["Ge", 0.625, 0.875, 0.2336], ["Ge", 0.875, 0.625, 0.2336], ["Ge", 0.0, 0.25, 0.1869], ["Ge", 0.25, 0.0, 0.1869], ["Ge", 0.0, 0.75, 0.1869], ["Ge", 0.25, 0.5, 0.1869], ["Ge", 0.5, 0.25, 0.1869], ["Ge", 0.75, 0.0, 0.1869], ["Ge", 0.5, 0.75, 0.1869], ["Ge", 0.75, 0.5, 0.1869], ["Ge", 0.125, 0.125, 0.1402], ["Ge", 0.375, 0.375, 0.1402], ["Ge", 0.125, 0.625, 0.1402], ["Ge", 0.375, 0.875, 0.1402], ["Ge", 0.625, 0.125, 0.1402], ["Ge", 0.875, 0.375, 0.1402], ["Ge", 0.625, 0.625, 0.1402], ["Ge", 0.875, 0.875, 0.1402], ["Ge", 0.0001, 0.0015, 0.0944], ["Ge", 0.2544, 0.2479, 0.0931], ["Ge", 0.0023, 0.4944, 0.093], ["Ge", 0.2537, 0.7484, 0.0931], ["Ge", 0.4972, 0.0053, 0.0909], ["Ge", 0.7487, 0.25, 0.0892], ["Ge", 0.502, 0.4965, 0.0922], ["Ge", 0.7441, 0.7529, 0.0963], ["Ge", 0.1294, 0.3677, 0.0462], ["Ge", 0.3745, 0.1302, 0.0413], ["Ge", 0.129, 0.878, 0.0501], ["Ge", 0.3745, 0.6205, 0.0461], ["Ge", 0.6195, 0.374, 0.0406], ["Ge", 0.877, 0.1176, 0.0443], ["Ge", 0.6291, 0.8801, 0.0476], ["Ge", 0.8638, 0.6195, 0.0541], ["Ge", 0.027, 0.2198, 0.0007], ["Ge", 0.2306, 0.0118, 0.9981], ["Ge", 0.9828, 0.7562, 0.0153], ["Ge", 0.2595, 0.4869, 0.9982], ["Ge", 0.4718, 0.2749, 0.9906], ["Ge", 0.783, 0.9624, 0.9986], ["Ge", 0.5197, 0.7373, 0.0042], ["Ge", 0.7347, 0.5233, 1.0], ["O", 0.1494, 0.9869, 0.6724], ["O", 0.6403, 0.6465, 0.9839], ["Lu", 0.4085, 0.1623, 0.5697], ["Lu", 0.6509, 0.617, 0.6703], ["O", 0.48, 0.5248, 0.6555], ["O", 0.1276, 0.103, 0.7743], ["O", 0.6116, 0.9672, 0.6767], ["O", 0.018, 0.7915, 0.7149], ["Lu", 0.3378, 0.3972, 0.7947], ["O", 0.39, 0.1992, 0.7975], ["O", 0.0319, 0.3351, 0.8755], ["O", 0.9541, 0.1339, 0.701], ["Lu", 0.8232, 0.6273, 0.8444], ["O", 0.7559, 0.0364, 0.8524], ["Lu", 0.8342, 0.781, 0.75], ["O", 0.7342, 0.7502, 0.526], ["O", 0.9002, 0.566, 0.7837], ["O", 0.0449, 0.6532, 0.9813], ["O", 0.1607, 0.3519, 0.7935], ["O", 0.3902, 0.6966, 0.8636], ["O", 0.8061, 0.7078, 0.6847], ["O", 0.5322, 0.5269, 0.9125], ["O", 0.1454, 0.4286, 0.5379], ["O", 0.1722, 0.5889, 0.8515], ["O", 0.3628, 0.3814, 0.9746], ["Lu", 0.2532, 0.7313, 0.816], ["O", 0.4336, 0.869, 0.7918], ["Lu", 0.0699, 0.2491, 0.5468], ["O", 0.194, 0.8611, 0.7668], ["O", 0.1842, 0.776, 0.6336], ["O", 0.9717, 0.4007, 0.703], ["Lu", 0.6543, 0.1153, 0.9068], ["O", 0.9654, 0.3194, 0.965], ["O", 0.6396, 0.605, 0.8431], ["O", 0.5837, 0.7337, 0.6148], ["O", 0.0462, 0.8333, 0.9033], ["O", 0.9495, 0.5691, 0.5208], ["O", 0.7865, 0.7258, 0.9059], ["Lu", 0.2132, 0.7745, 0.7031], ["Lu", 0.415, 0.8715, 0.8931], ["O", 0.6407, 0.8187, 0.7627], ["Hf", 0.2412, 0.946, 0.6162], ["O", 0.7696, 0.2427, 0.64], ["O", 0.7025, 0.4928, 0.6067], ["Hf", 0.1452, 0.9796, 0.8981], ["O", 0.0029, 0.051, 0.8701], ["Lu", 0.0362, 0.9769, 0.7324], ["O", 0.3898, 0.3825, 0.8623], ["Lu", 0.085, 0.6178, 0.5638], ["O", 0.2373, 0.1229, 0.8686], ["Lu", 0.5913, 0.348, 0.6411], ["Lu", 0.0354, 0.4659, 0.8249], ["O", 0.4992, 0.0247, 0.5332], ["Lu", 0.826, 0.4178, 0.7477], ["O", 0.1177, 0.1055, 0.972], ["Hf", 0.4041, 0.5414, 0.7142], ["O", 0.3704, 0.325, 0.6053], ["O", 0.2288, 0.5545, 0.9471], ["Lu", 0.5263, 0.6892, 0.7964], ["Lu", 0.5493, 0.9236, 0.6099], ["O", 0.1107, 0.1341, 0.486], ["O", 0.5087, 0.2134, 0.9388], ["Lu", 0.8675, 0.4137, 0.6394], ["O", 0.9427, 0.2912, 0.792], ["Lu", 0.6225, 0.6127, 0.5622], ["Lu", 0.7941, 0.2186, 0.829], ["Lu", 0.4105, 0.1956, 0.8698], ["O", 0.3846, 0.0588, 0.6295], ["Hf", 0.7493, 0.1514, 0.5808], ["O", 0.3693, 0.8591, 0.4927], ["O", 0.4051, 0.7845, 0.6935], ["Lu", 0.0803, 0.6514, 0.9151], ["Lu", 0.0448, 0.1457, 0.6387], ["O", 0.578, 0.2039, 0.595], ["Hf", 0.5487, 0.2399, 0.7644], ["O", 0.4422, 0.5717, 0.5639], ["O", 0.5855, 0.8163, 0.8671], ["O", 0.727, 0.4467, 0.6897], ["O", 0.2768, 0.9493, 0.9466], ["O", 0.9277, 0.1348, 0.5798], ["O", 0.5612, 0.6109, 0.7334], ["Lu", 0.3526, 0.5363, 0.8962], ["O", 0.8472, 0.9638, 0.7428], ["O", 0.3548, 0.5954, 0.78], ["Lu", 0.295, 0.0135, 0.7902], ["O", 0.2386, 0.5865, 0.695], ["O", 0.1701, 0.0864, 0.5867], ["Lu", 0.8653, 0.8979, 0.8839], ["O", 0.969, 0.7768, 0.5865], ["O", 0.2496, 0.8947, 0.8558], ["O", 0.9176, 0.3356, 0.4971], ["O", 0.5411, 0.2352, 0.6975], ["O", 0.7878, 0.4118, 0.8482], ["O", 0.7253, 0.9791, 0.5877], ["Lu", 0.3738, 0.6752, 0.617], ["Hf", 0.5034, 0.913, 0.7245], ["Lu", 0.5981, 0.4208, 0.8563], ["O", 0.9532, 0.5471, 0.8855], ["O", 0.8491, 0.8041, 0.8226], ["O", 0.4255, 0.411, 0.5001], ["O", 0.204, 0.6951, 0.5194], ["Hf", 0.8864, 0.3809, 0.9111], ["O", 0.7408, 0.9858, 0.944], ["Hf", 0.3206, 0.4347, 0.5554], ["O", 0.0335, 0.3227, 0.6131], ["Lu", 0.7475, 0.0951, 0.7092], ["O", 0.0022, 0.5551, 0.6311], ["O", 0.18, 0.2556, 0.6795], ["Lu", 0.356, 0.1867, 0.682], ["Lu", 0.0668, 0.2629, 0.7367], ["O", 0.2778, 0.2465, 0.5258], ["O", 0.3728, 0.037, 0.7257], ["O", 0.4987, 0.0289, 0.872], ["O", 0.8968, 0.8611, 0.9852], ["Lu", 0.6232, 0.9461, 0.8177], ["O", 0.3782, 0.8518, 0.5934], ["O", 0.6026, 0.2295, 0.8437], ["Lu", 0.1463, 0.4441, 0.6533], ["O", 0.7308, 0.2462, 0.7594], ["O", 0.7736, 0.4816, 0.9473], ["O", 0.5384, 0.4053, 0.7892], ["Hf", 0.6194, 0.6832, 0.9092], ["O", 0.7927, 0.2353, 0.9028], ["Lu", 0.0879, 0.1961, 0.8362], ["Lu", 0.8531, 0.8761, 0.552], ["O", 0.368, 0.3727, 0.7252], ["O", 0.6137, 0.5909, 0.4888], ["O", 0.2389, 0.5407, 0.603], ["O", 0.5967, 0.0589, 0.7615], ["O", 0.9399, 0.9505, 0.5017], ["O", 0.7278, 0.2011, 0.5185], ["Lu", 0.9672, 0.726, 0.6518], ["O", 0.4918, 0.7797, 0.9488]]}, "structure_after_r2scan": {"lattice_angstrom": [[11.361, 0.0, 0.0], [0.0, 11.361, 0.0], [0.0, 0.0, 30.396]], "sites_fractional": [["Ge", 0.0182, 0.0047, 0.4562], ["Ge", 0.238, 0.2159, 0.4622], ["Ge", 0.0134, 0.4594, 0.4851], ["Ge", 0.2672, 0.7528, 0.4663], ["Ge", 0.4684, 0.9731, 0.474], ["Ge", 0.7968, 0.2576, 0.4701], ["Ge", 0.5133, 0.4985, 0.4585], ["Ge", 0.7294, 0.71, 0.4704], ["Ge", 0.1306, 0.3745, 0.4226], ["Ge", 0.3819, 0.1089, 0.4193], ["Ge", 0.1333, 0.862, 0.4173], ["Ge", 0.381, 0.6245, 0.4176], ["Ge", 0.6468, 0.368, 0.4213], ["Ge", 0.8793, 0.1217, 0.4159], ["Ge", 0.6236, 0.8685, 0.4283], ["Ge", 0.8871, 0.6025, 0.4267], ["Ge", 0.0028, 0.2549, 0.3731], ["Ge", 0.2497, 0.9962, 0.3719], ["Ge", 0.9924, 0.7421, 0.3751], ["Ge", 0.2507, 0.5002, 0.3738], ["Ge", 0.5051, 0.2482, 0.3758], ["Ge", 0.7434, 0.9946, 0.3754], ["Ge", 0.5037, 0.755, 0.3738], ["Ge", 0.7554, 0.5043, 0.3733], ["Ge", 0.125, 0.125, 0.327], ["Ge", 0.375, 0.375, 0.327], ["Ge", 0.125, 0.625, 0.327], ["Ge", 0.375, 0.875, 0.327], ["Ge", 0.625, 0.125, 0.327], ["Ge", 0.875, 0.375, 0.327], ["Ge", 0.625, 0.625, 0.327], ["Ge", 0.875, 0.875, 0.327], ["Ge", 0.0, 0.0, 0.2803], ["Ge", 0.25, 0.25, 0.2803], ["Ge", 0.0, 0.5, 0.2803], ["Ge", 0.25, 0.75, 0.2803], ["Ge", 0.5, 0.0, 0.2803], ["Ge", 0.75, 0.25, 0.2803], ["Ge", 0.5, 0.5, 0.2803], ["Ge", 0.75, 0.75, 0.2803], ["Ge", 0.125, 0.375, 0.2336], ["Ge", 0.375, 0.125, 0.2336], ["Ge", 0.125, 0.875, 0.2336], ["Ge", 0.375, 0.625, 0.2336], ["Ge", 0.625, 0.375, 0.2336], ["Ge", 0.875, 0.125, 0.2336], ["Ge", 0.625, 0.875, 0.2336], ["Ge", 0.875, 0.625, 0.2336], ["Ge", 0.0, 0.25, 0.1869], ["Ge", 0.25, 0.0, 0.1869], ["Ge", 0.0, 0.75, 0.1869], ["Ge", 0.25, 0.5, 0.1869], ["Ge", 0.5, 0.25, 0.1869], ["Ge", 0.75, 0.0, 0.1869], ["Ge", 0.5, 0.75, 0.1869], ["Ge", 0.75, 0.5, 0.1869], ["Ge", 0.125, 0.125, 0.1402], ["Ge", 0.375, 0.375, 0.1402], ["Ge", 0.125, 0.625, 0.1402], ["Ge", 0.375, 0.875, 0.1402], ["Ge", 0.625, 0.125, 0.1402], ["Ge", 0.875, 0.375, 0.1402], ["Ge", 0.625, 0.625, 0.1402], ["Ge", 0.875, 0.875, 0.1402], ["Ge", 0.0006, 0.0015, 0.0941], ["Ge", 0.2524, 0.2508, 0.0929], ["Ge", 0.0007, 0.4968, 0.0932], ["Ge", 0.252, 0.7501, 0.0934], ["Ge", 0.4979, 0.0067, 0.0912], ["Ge", 0.7487, 0.2505, 0.0897], ["Ge", 0.5002, 0.4979, 0.0925], ["Ge", 0.7419, 0.7555, 0.0967], ["Ge", 0.128, 0.3715, 0.0448], ["Ge", 0.3756, 0.1335, 0.0414], ["Ge", 0.1281, 0.8776, 0.0487], ["Ge", 0.3741, 0.6239, 0.0459], ["Ge", 0.62, 0.3772, 0.041], ["Ge", 0.8791, 0.1205, 0.0439], ["Ge", 0.6286, 0.8828, 0.0463], ["Ge", 0.8655, 0.6275, 0.0547], ["Ge", 0.0318, 0.218, 0.9995], ["Ge", 0.2357, 0.011, 0.9987], ["Ge", 0.9814, 0.7598, 0.0125], ["Ge", 0.2622, 0.4896, 0.9982], ["Ge", 0.472, 0.2793, 0.9906], ["Ge", 0.7854, 0.9668, 0.9982], ["Ge", 0.5188, 0.7394, 0.0038], ["Ge", 0.7331, 0.5326, 0.0036], ["O", 0.1591, 0.9873, 0.6728], ["O", 0.6423, 0.6532, 0.9833], ["Lu", 0.4026, 0.1736, 0.567], ["Lu", 0.6553, 0.6171, 0.6687], ["O", 0.4894, 0.4999, 0.6546], ["O", 0.138, 0.1073, 0.7729], ["O", 0.6289, 0.9805, 0.6796], ["O", 0.0283, 0.7921, 0.7139], ["Lu", 0.3328, 0.4027, 0.7951], ["O", 0.3875, 0.2057, 0.7995], ["O", 0.9819, 0.3106, 0.8657], ["O", 0.9593, 0.1329, 0.7014], ["Lu", 0.8232, 0.6318, 0.8436], ["O", 0.7705, 0.0518, 0.8538], ["Lu", 0.8499, 0.7717, 0.7487], ["O", 0.7376, 0.7584, 0.5265], ["O", 0.907, 0.5833, 0.7808], ["O", 0.0427, 0.6521, 0.9801], ["O", 0.1593, 0.3487, 0.7999], ["O", 0.3991, 0.6998, 0.8607], ["O", 0.8146, 0.7029, 0.6841], ["O", 0.5452, 0.5306, 0.9112], ["O", 0.1301, 0.421, 0.5263], ["O", 0.1723, 0.5892, 0.8507], ["O", 0.3668, 0.3884, 0.9732], ["Lu", 0.2551, 0.7316, 0.8155], ["O", 0.4377, 0.8619, 0.788], ["Lu", 0.0736, 0.2272, 0.5425], ["O", 0.2005, 0.8661, 0.7657], ["O", 0.1793, 0.7824, 0.6307], ["O", 0.9797, 0.4031, 0.6989], ["Lu", 0.6501, 0.1201, 0.9039], ["O", 0.9791, 0.3057, 0.9575], ["O", 0.6391, 0.6171, 0.8411], ["O", 0.5777, 0.7282, 0.6162], ["O", 0.0519, 0.8306, 0.903], ["O", 0.9475, 0.5658, 0.5189], ["O", 0.7932, 0.724, 0.9061], ["Lu", 0.2306, 0.791, 0.7002], ["Lu", 0.4232, 0.8786, 0.8919], ["O", 0.6519, 0.8111, 0.759], ["Hf", 0.2451, 0.9495, 0.6146], ["O", 0.7758, 0.2436, 0.6371], ["O", 0.712, 0.5013, 0.6062], ["Hf", 0.1522, 0.9776, 0.8993], ["O", 0.009, 0.0447, 0.8716], ["Lu", 0.0459, 0.9787, 0.733], ["O", 0.3948, 0.3942, 0.862], ["Lu", 0.0733, 0.6425, 0.56], ["O", 0.2357, 0.128, 0.8712], ["Lu", 0.6054, 0.3472, 0.6457], ["Lu", 0.0255, 0.4613, 0.8241], ["O", 0.479, 0.0509, 0.5233], ["Lu", 0.8352, 0.4225, 0.7456], ["O", 0.1216, 0.1023, 0.972], ["Hf", 0.4045, 0.5237, 0.7109], ["O", 0.3157, 0.3366, 0.5965], ["O", 0.2298, 0.5558, 0.9465], ["Lu", 0.5239, 0.688, 0.7915], ["Lu", 0.5388, 0.9163, 0.6191], ["O", 0.1117, 0.1209, 0.4807], ["O", 0.505, 0.2171, 0.9387], ["Lu", 0.8751, 0.418, 0.6365], ["O", 0.9459, 0.3003, 0.783], ["Lu", 0.6247, 0.6164, 0.5614], ["Lu", 0.8051, 0.2376, 0.8291], ["Lu", 0.4051, 0.205, 0.872], ["O", 0.3852, 0.0674, 0.6273], ["Hf", 0.7352, 0.1529, 0.5804], ["O", 0.3639, 0.862, 0.4876], ["O", 0.413, 0.8394, 0.6813], ["Lu", 0.0809, 0.6482, 0.9143], ["Lu", 0.0363, 0.1378, 0.6372], ["O", 0.5693, 0.2283, 0.5921], ["Hf", 0.5524, 0.2347, 0.7691], ["O", 0.4432, 0.5678, 0.5621], ["O", 0.5991, 0.8347, 0.8707], ["O", 0.7344, 0.447, 0.6884], ["O", 0.2833, 0.949, 0.9472], ["O", 0.912, 0.0974, 0.5791], ["O", 0.5475, 0.6217, 0.7267], ["Lu", 0.364, 0.5448, 0.8984], ["O", 0.8573, 0.9601, 0.7466], ["O", 0.3467, 0.5982, 0.7748], ["Lu", 0.3057, 0.0152, 0.7922], ["O", 0.2791, 0.6111, 0.6808], ["O", 0.1628, 0.0802, 0.5834], ["Lu", 0.8713, 0.904, 0.8897], ["O", 0.9597, 0.7854, 0.587], ["O", 0.2563, 0.8991, 0.855], ["O", 0.9303, 0.3207, 0.4962], ["O", 0.5281, 0.2502, 0.701], ["O", 0.7876, 0.4303, 0.8381], ["O", 0.6927, 0.9848, 0.5845], ["Lu", 0.3666, 0.6738, 0.6143], ["Hf", 0.5178, 0.9225, 0.7267], ["Lu", 0.6, 0.4269, 0.853], ["O", 0.954, 0.5394, 0.8851], ["O", 0.8363, 0.8164, 0.8242], ["O", 0.4211, 0.4182, 0.4938], ["O", 0.2029, 0.681, 0.5108], ["Hf", 0.8806, 0.3853, 0.9139], ["O", 0.7461, 0.9985, 0.9433], ["Hf", 0.3108, 0.4486, 0.5456], ["O", 0.0274, 0.3111, 0.6059], ["Lu", 0.7632, 0.0954, 0.7139], ["O", 0.0111, 0.5529, 0.6253], ["O", 0.1745, 0.2439, 0.6715], ["Lu", 0.3527, 0.1833, 0.6845], ["Lu", 0.0838, 0.2735, 0.7338], ["O", 0.2716, 0.245, 0.5188], ["O", 0.3865, 0.048, 0.7297], ["O", 0.4929, 0.0417, 0.8725], ["O", 0.8972, 0.8656, 0.9808], ["Lu", 0.6721, 0.9305, 0.8154], ["O", 0.3757, 0.8523, 0.5893], ["O", 0.6034, 0.2375, 0.8384], ["Lu", 0.1605, 0.4224, 0.6376], ["O", 0.7335, 0.2512, 0.7588], ["O", 0.7888, 0.4904, 0.9534], ["O", 0.5281, 0.4118, 0.7834], ["Hf", 0.6244, 0.6907, 0.9091], ["O", 0.7541, 0.2729, 0.9023], ["Lu", 0.0901, 0.1874, 0.8347], ["Lu", 0.8509, 0.9015, 0.5542], ["O", 0.3175, 0.3713, 0.7234], ["O", 0.6166, 0.5967, 0.4877], ["O", 0.2267, 0.5549, 0.5907], ["O", 0.6105, 0.0558, 0.7648], ["O", 0.9404, 0.9363, 0.4978], ["O", 0.7333, 0.2014, 0.5178], ["Lu", 0.9788, 0.7218, 0.6512], ["O", 0.4872, 0.7765, 0.9478]]}, "definitions": "The barrier for holes is the channel's valence edge less the insulator's, and that for electrons is the insulator's conduction edge less the channel's. By our own rule, the glass's valence edge passes over one filled level for every 20 anions, which in oxides usually puts it 0.2 to 0.7 eV under the highest, and with nitrogen can put it further. Its conduction edge passes over up to as many empty levels that are spread over fewer than ten atoms.", "run_times": ["r²SCAN and HSE06 on the channel's crystal in our DFT code (8 atoms): 44 s on 16 vCPUs (Intel Xeon).", "melt, quench and vibrations of the glass with PET-MAD, 6 runs (104 atoms): 2,492 to 2,646 s each on 4 vCPUs (AMD EPYC).", "r²SCAN relaxation of the glass in our DFT code, 6 runs (104 atoms): 141 to 782 s each on 16 vCPUs (AMD EPYC, Intel Xeon).", "levels of the glass in our DFT code, once with HSE06 and twice with dielectric-dependent PBE0, 6 runs (104 atoms): 577 to 1,160 s each on 16 vCPUs (AMD EPYC, Intel Xeon).", "melt and quench of the insulator on the channel with PET-MAD, 10 runs (221 atoms): 728 to 1,458 s each on 16 vCPUs (AMD EPYC, Intel Xeon).", "r²SCAN relaxation of the stack in our DFT code, 10 runs (221 atoms): 308 to 902 s each on 16 vCPUs (AMD EPYC, Intel Xeon)."]}